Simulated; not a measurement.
{"formula": "Na4MgTeO6", "space_group": "C2", "property": "point defect", "of": {"defect": "N on O's site", "site": ["O", "4c", 0.2001, 0.6477, 0.7077]}, "method": {"name": "DD-RSH-CAM supercell at one k-point, with the atoms held where r²SCAN left them after a search in PBEsol, and corrected for its size", "program": "VASP 6.6.1, with our DFT code for the band gap and the permittivities, and pydefect 0.10.1 for the correction", "known_error": "Four deep acceptors' levels were 0.4 to 1.2 eV deeper than measured."}, "notes": ["VASP then ran DD-RSH-CAM on three of the defect's structures and on the perfect cell, with the atoms held. Those are the states that were stable in r²SCAN or might become so, and the hybrid hasn't tested any other charge. The valence-band top is the perfect cell's highest level, moved by r²SCAN's step from its k-point to the true top, and the gap of 7.0 eV is DD-RSH-CAM's by our DFT code. These values leave out spin–orbit coupling, which hardly changes the ground state's gap. DD-RSH-CAM's share of exact exchange falls from 100% at short range to 34% at long range, which is the inverse of the crystal's electronic permittivity, and is half way between at 0.3 Å.", "Each charge's spin was chosen at a k-point that splits degenerate levels, and in PBEsol unless another came close there, so a higher one may be the true one. Only the nearest neighbours are listed, so longer bonds may be left out.", "In our tests on nine oxides of Zn, Cd or main-group metals, DD-RSH-CAM's gap was always wider than the measured one, by 0.7 eV on average. So this gap may be too wide, and levels may lie nearer one edge or both than is given.", "The remaining notes are on the crystal's structure and ground state.", "The gap in r²SCAN is typically 20 to 30% too narrow, by our tests."], "caution": "Some of these results are doubtful; see the notes after them.", "structure": {"cell": {"a": 5.449, "b": 9.397, "c": 5.67, "beta": 109.25}, "sites": [["Na", "2a", 0, 0, 0], ["Na", "2a", 0, 0.3177, 0], ["Na", "2a", 0, 0.6637, 0], ["Na", "2b", 0, 0.1597, 0.5], ["Mg", "2b", 0, 0.8273, 0.5], ["Te", "2b", 0, 0.4927, 0.5], ["O", "4c", 0.2001, 0.6477, 0.7077], ["O", "4c", 0.225, 0.4811, 0.296], ["O", "4c", 0.2361, 0.351, 0.709]], "relaxed_in": "r²SCAN", "starting_structure": "a guess, made by putting other elements into another crystal's structure, and relaxing or resizing it with learned potentials"}, "values": {"host_band_gap_eV": 6.98, "stable_charges": [1, 0, -1], "transition_levels": [{"charges": "+1/0", "above_valence_band_eV": 3.03, "below_conduction_band_eV": 3.95}, {"charges": "0/-1", "above_valence_band_eV": 4.88, "below_conduction_band_eV": 2.1}]}, "ground_state": {"method": "r²SCAN", "program": "our DFT code", "energy_above_hull_meV_per_atom": 0, "magnetic_order": "none"}, "notes_on_the_results": {"notes": ["Charges from +1 to −1 were calculated, in a supercell of 96 atoms whose images lie 10.9 Å apart. There, at one mean-value k-point, away from Γ, VASP relaxed 13 defect structures with PBEsol, and then, with r²SCAN, the best at each charge that the defect held. A relaxation stops, often at its first step in the second functional, once it is predicted to gain under 4 meV more in the first or 8 meV in the second, and that gain is counted. One that runs out of steps may have up to 50 meV left. The size correction (after Kumagai and Oba) uses a static permittivity of 6.8 to 10.8 by axis. Of three sites it is on the one that is lowest at a charge of −1, by 0.02 and 0.05 eV in PBEsol. Its other charges were started only there, and on another site its levels may differ.", "As the Fermi level rises through the gap, the defect's charge goes from +1 to 0, then −1. (+1/0) lies 3.03 eV above the valence-band top and 3.95 eV below the conduction-band bottom. (0/−1) lies 4.88 eV above the valence-band top and 2.10 eV below the conduction-band bottom.", "Counting from the valence-band top, the study from r²SCAN's energies, in HSE06's gap of 4.6 eV, has (+1/0) at 1.36 eV; (0/−1) at 3.02 eV. That puts (+1/0) 3.25 eV and (0/−1) 1.58 eV below HSE06's conduction-band bottom.", "At a charge of −1, it has 1 Te at 1.93 Å, 1 Mg at 2.10 Å and 4 Na at 2.27 to 2.37 Å, where O had 1 Te at 1.96 Å, 1 Mg at 2.14 Å and 4 Na at 2.27 to 2.49 Å. At a charge of 0, with one unpaired electron and 81% of the atoms' spin on one N, it has 1 Te at 2.01 Å, 1 Mg at 2.17 Å and 4 Na at 2.30 to 2.47 Å, where O had 1 Te at 1.96 Å, 1 Mg at 2.14 Å and 4 Na at 2.27 to 2.49 Å. At a charge of +1, with two unpaired electrons and 82% of the atoms' spin on one N, it has 1 Te at 2.08 Å, 1 Mg at 2.32 Å, 4 Na at 2.36 to 2.58 Å and 1 O at 2.53 Å, where O had 1 Te at 1.96 Å, 1 Mg at 2.14 Å, 4 Na at 2.27 to 2.49 Å and 1 O at 2.63 Å.", "At a charge of +1, DD-RSH-CAM leaves a force of 1.5 eV/Å, net of any in the perfect cell, on an atom, so that state might gain up to some tenths of an eV by relaxing.", "Another form of this crystal is 1 meV per atom lower, so this one may be unstable to a distortion that this supercell can't hold."]}, "run_times": {"this_property": ["Our DFT code, r²SCAN DFPT permittivity and Born charges with their ground state (12 atoms, 84 k-points, further k-points of its own for the field's response): 11 s on 16 vCPUs (Intel Xeon).", "Our DFT code, RPA@r²SCAN dielectric matrix at one q-point with its ground state (12 atoms, 5 k-points, 1,230 empty bands, 150 eV screening cutoff): 26 s on 16 vCPUs (Intel Xeon).", "Our DFT code, DD-RSH-CAM single point (12 atoms, 36 k-points): 26 s on 16 vCPUs (Intel Xeon).", "Our DFT code, DD-RSH-CAM's screened stand-in single point with band energies (12 atoms, 36 k-points, bands at 1 k-point): 24 s on 16 vCPUs (AMD EPYC).", "Our DFT code, r²SCAN single point (12 atoms, 84 k-points): 12 s on 4 vCPUs (Intel Xeon).", "Our DFT code, HSE06 single point with band energies (12 atoms, 36 k-points, bands at 1 k-point): 48 s on 16 vCPUs (Intel Xeon).", "Our DFT code, r²SCAN single point with band energies (12 atoms, 135 k-points, bands at 4 k-points): 17 s on 4 vCPUs (Intel Xeon).", "Our DFT code, r²SCAN DFPT Γ-point phonons, permittivity and Born charges with their ground state (12 atoms, 84 k-points, further k-points of its own for the field's response): 41 s on 16 vCPUs (Intel Xeon).", "pydefect, finite-size charge corrections, 14 runs: 1 to 2 s each on 4 vCPUs, summing to 26 s.", "Its runs, timed or not, include those on the perfect crystal, and the semilocal search for the defect's structures."]}}